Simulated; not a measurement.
{"formula": "KCoRhSe3", "space_group": "P2_1/m", "property": "magnetic ground state among collinear orders", "method": {"name": "r²SCAN", "program": "dft", "known_error": "On insulators without a U in our tests, it told rightly whether a magnet has a net moment or is an antiferromagnet in 124 of 135, missed measured ordered moments by 0.4 μB on average, and gave an order to 9 of 22 that really have none. Its competing phases and elements may have used any of our builds. Put on one zero, their energies agreed within 0.13 meV per atom in nine of ten, but about one magnetic run in fifty ended in another state."}, "notes": ["The moments are spins alone, and a site's is that within a sphere whose radius is about 0.4 of its atom's shortest bond.", "A label such as Se1 counts that element's sites, in the structure's order.", "r²SCAN's large moments can open a gap in a chalcogenide or pnictide of Fe, Co or Ni that is really a metal, as FeSe is, though a real gap may also be over twice as wide.", "r²SCAN puts the magnetic metals Cr, Fe and Co too low in energy beside many of their compounds, so this crystal's energy above the hull may be too high."], "caution": "Some of these results are doubtful; see the notes after them.", "values": {"magnetic_order": "antiferromagnetic", "kind_of_order_is_decided_in_this_method": true, "net_moment_μB_per_formula_unit": 0.0, "site_moments_μB": {"Co": [2.17, -2.17], "Se1": [0.09, -0.09], "Se3": [0.04, -0.04]}, "list_of_orders": [{"order": "the ground state's order (spins opposed in half of the Co–Co pairs at 2.60 Å, half at 8.25 Å and half at 8.27 Å)", "energy_meV_per_magnetic_atom": -43}, {"order": "spins opposed in none of the Co–Co pairs at 2.60 Å, all at 8.25 Å and all at 8.27 Å", "energy_meV_per_magnetic_atom": -1.4}, {"order": "spins opposed in none of the Co–Co pairs at 2.60 Å, all at 8.25 Å and none at 8.27 Å", "energy_meV_per_magnetic_atom": -0.2}, {"order": "parallel spins", "energy_meV_per_magnetic_atom": 0}, {"order": "spins opposed in all of the Co–Co pairs at 2.60 Å, all at 8.25 Å and all at 8.27 Å", "energy_meV_per_magnetic_atom": 12.6}]}, "structure": {"cell": {"a": 8.398, "b": 3.782, "c": 9.478, "beta": 113.43}, "sites": [["K", "2e", 0.2302, 0.25, 0.2546], ["Co", "2e", 0.0832, 0.25, 0.6], ["Rh", "2e", 0.6739, 0.25, 0.1535], ["Se", "2e", 0.127, 0.25, 0.8614], ["Se", "2e", 0.53, 0.25, 0.8694], ["Se", "2e", 0.768, 0.25, 0.4488]], "relaxed_in": "r²SCAN", "starting_structure": "a calculated one from the Alexandria database"}, "ground_state": {"method": "r²SCAN", "program": "dft", "energy_above_hull_meV_per_atom": 2}, "notes_on_the_results": {"notes": ["By their coarse meshes of k-points, the list's energies can be several meV off.", "Spins are opposed in half of the Co–Co pairs at 2.65 Å and in all at 3.78 Å. The spins form alternating (012) layers, 2.9 Å apart.", "This is the lowest state found from ten collinear starts. The list's distances and energies, per Co, are from rougher runs with fewer k-points, on the structure relaxed from parallel spins. With the two compared states relaxed and with the full k-points, this state lies 68 meV per Co below parallel spins. The list leaves out further states, from +0.1 up. In the list, the states at −1.4, −0.2 and 0 are metals.", "In its magnetic order, a distortion strains the crystal by up to 1.0% and shifts atoms by up to 0.08 Å, which is averaged out in the structure that is given."]}}